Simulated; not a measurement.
{"formula": "BaLa2Mn3O9", "space_group": "P-3c1", "property": "orbital make-up of the electronic states", "method": {"name": "r²SCAN+U (U = 1.7 eV on Mn), with Löwdin's projections of the states", "program": "our DFT code", "known_error": "In our tests on eleven compounds of Cr to Ni, VASP's U, which acts on other orbitals than our DFT code's, gave the d states 1 to 9 points more of the valence edge, in one made the lowest empty state another band's, and moved the d states' centre up by up to 0.4 eV and the anion's p down by up to 0.6 in the five where those were compared, while another choice of orbitals often changes a share by 10 to 60% of itself."}, "notes": ["Our DFT code projects the states on free atoms' orbitals, made orthogonal by Löwdin's method, and our own script averages over energy, so counts and shares are approximate.", "A shell's centre is the mean energy of the middle 80% of its filled states, over all its element's atoms, and its marks are the means around their 10% and 90% points. Its count includes its share of the bonds, so a formally empty shell has one too.", "What a shell has below the lowest energy that is counted, as in the 2s bands of N, O and F, is left out, so its count can be short.", "Energies are from the Fermi level, and states are counted down to −12 eV, or −17 for Ba 5p. A shell may have gaps between its marks, so its centre is a mean and needn't be a level. Weight in a distant band can pull a mark far out, and the centre too.", "The U lowers the filled states of the shell that it acts on and raises the empty ones, so these figures depend on its size.", "Densities of states are of both spins, and are converged to about 5%, except beside narrow peaks and in dips. Those at the Fermi level are averaged over about 0.1 eV, so beside a steep edge they take in its tail.", "The rest of the states lies in shells that aren't named, such as most elements' outer s, or in no orbital, as between the atoms. Most metals' empty p shells aren't projected on, so their neighbours' counts and shares take in part of that weight.", "The empty d shell of Ba is projected on for the shares, and not for the counts.", "The d shells of Ba and La are wide enough to take in part of the neighbours' states, so their weight in the filled states and at the Fermi level can be too high.", "The f shell of La is empty in the free atom, so its count is mixed in from other states, and its weight in the filled states and at the Fermi level depends much on the projection.", "These states are calculated without spin–orbit coupling, which would split Ba 5p.", "The remaining notes are on the crystal's structure and ground state.", "r²SCAN+U can choose the wrong magnetic order, or give one to a crystal that really has none."], "caution": "The crystal's structure or ground state is in some doubt; see the notes after the results.", "structure": {"cell": {"a": 5.554, "c": 13.479}, "sites": [["Ba", "2a", 0, 0, 0.25], ["La", "4d", "1/3", "2/3", 0.083], ["Mn", "2b", 0, 0, 0], ["Mn", "4d", "1/3", "2/3", 0.3329], ["O", "6f", 0.4821, 0, 0.25], ["O", "12g", 0.1225, 0.3401, 0.9226]], "relaxed_in": "r²SCAN+U (U = 1.7 eV on Mn)", "starting_structure": "a calculated one from the Alexandria database"}, "values": {"filled_shells": {"Ba 5p": {"electrons_per_atom": 5.9, "centre_eV": -11.38, "lower_mark_eV": -11.6, "upper_mark_eV": -8.9}, "La 5d": {"electrons_per_atom": 1.1, "centre_eV": -3.96, "lower_mark_eV": -6.1, "upper_mark_eV": -2.2}, "La 4f": {"electrons_per_atom": 0.2, "centre_eV": -3.07, "lower_mark_eV": -5.5, "upper_mark_eV": -1.9}, "Mn 3d": {"electrons_per_atom": 4.9, "centre_eV": -4.41, "lower_mark_eV": -6.3, "upper_mark_eV": -1.5}, "O 2p": {"electrons_per_atom": 5.0, "centre_eV": -3.62, "lower_mark_eV": -6.0, "upper_mark_eV": -1.9}}, "states_at_the_fermi_level_per_eV_per_atom": 0.063, "mean_states_per_eV_per_atom_in_ranges_from_the_fermi_level": {"−1.5 to 0 eV": 0.097, "−0.3 to 0 eV": 0.075, "0 to 0.3 eV": 0.079, "0 to 1.5 eV": 0.097}, "shares_at_the_fermi_level_percent": {"Mn 3d": 52, "O 2p": 40, "La 5d": 1, "the rest": 8}, "states_at_the_fermi_level_per_eV_per_atom_of_its_element": {"Ba 5d": 0.001, "La 5d": 0.003, "La 4f": 0.001, "Mn 3d": 0.16, "O 2p": 0.041}}, "ground_state": {"method": "r²SCAN+U", "program": "our DFT code", "energy_above_hull_meV_per_atom": 3, "magnetic_order": "ferromagnetic", "kind_of_order_is_decided_in_this_method": false}, "notes_on_the_results": {"notes": ["Within 1.5 eV of the Fermi level the density of states, per eV and atom and averaged over about 0.1 eV, is highest (0.25) at the lower end of that range. Within 1.5 eV of the Fermi level it is lowest (0.049) at −1.30 eV.", "The remaining notes are on the crystal's structure and ground state.", "The Mn ions lie on a symmetry axis and, by a rough count from the net moment, may have their d level partly filled, and no run started from a Jahn–Teller distortion that alternates from ion to ion. So r²SCAN+U could have missed a gap that needs such a distortion, or an order of the orbitals or charges.", "The electrons with a U may settle in several states, and this is the lowest that a search found in this cell.", "The crystal comes out as a metal with its U, which suits insulators: a U favours moments, and an order of charges or orbitals that would open a gap can be missed."]}, "run_times": {"this_property": ["Our DFT code, r²SCAN+U single point with density of states, 2 runs (30 atoms, 192 k-points, 980-point k-mesh for the density of states, spin-polarised): 76 s to 1.9 min each on 16 vCPUs (AMD EPYC).", "Of these, the runs added for the analysis of the shells (methods run: r²SCAN+U) used 20 vCPU-minutes.", "Of these, the runs added for the analysis of the Fermi level (methods run: r²SCAN+U) used 30 vCPU-minutes.", "A calculation may also rest on runs that weren't added for it."]}}